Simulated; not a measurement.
{"formula": "Na5I4Br", "space_group": "I4/mmm", "property": "Bader charges", "method": {"name": "r²SCAN+rVV10, with Bader's analysis of the density", "program": "our DFT code", "known_error": "In our tests on over 100 crystals, our DFT code's and VASP's mean charges of an element differed by 0.01 e in the median, and by about 0.3 e at most, in perchlorates, where our DFT code's match a calculation with all the electrons."}, "notes": ["A Bader charge is not an oxidation state: in a salt it's usually smaller, and in an alloy it also counts how the atoms share the space.", "Our own script averages the atoms' charges, and gives any maximum of the density on a bond between two like atoms of a non-metal or metalloid to those atoms.", "The values leave out spin–orbit coupling.", "The remaining notes are on the crystal's structure and ground state.", "The gap of a halide in r²SCAN+rVV10 is typically 25 to 35% too narrow, by our tests.", "With spin–orbit coupling a gap in r²SCAN+rVV10 is usually too narrow, so it needn't be nearer the real one than the gap without."], "structure": {"cell": {"a": 4.467, "c": 31.474}, "sites": [["Na", "2a", 0, 0, 0], ["Na", "4e", 0, 0, 0.2001], ["Na", "4e", 0, 0, 0.4057], ["I", "4e", 0, 0, 0.0981], ["I", "4e", 0, 0, 0.3017], ["Br", "2b", 0, 0, 0.5]], "relaxed_in": "r²SCAN+rVV10", "starting_structure": "a calculated one from the Alexandria database"}, "values": {"mean_charges_e": {"Na": 0.87, "I": -0.86, "Br": -0.89}, "mean_basin_volumes_Å3": {"Na": 10.1, "I": 54.2, "Br": 47.0}}, "ground_state": {"method": "r²SCAN+rVV10", "program": "our DFT code", "energy_above_hull_meV_per_atom": 11, "magnetic_order": "none"}, "run_times": {"this_property": ["Our DFT code, r²SCAN+rVV10 single point with Bader charges (10 atoms, 144 k-points): 40 s on 4 vCPUs (Intel Xeon)."]}}